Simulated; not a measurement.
{"formula": "Mg8In2Sb", "space_group": "C2/m", "property": "orbital make-up of the electronic states", "method": {"name": "r²SCAN, with Löwdin's projections of the states", "program": "our DFT code", "known_error": "In our tests on 61 crystals, our DFT code and VASP agreed within 0.05 eV on a centre and 1 point on a share nine times in ten, but another choice of orbitals often changes a share by 10 to 60% of itself, and typically moves a centre by 0.1 eV, or by 0.3 for an early metal's d and 0.7 for a metal's p."}, "notes": ["Our DFT code projects the states on free atoms' orbitals, made orthogonal by Löwdin's method, and our own script averages over energy, so counts and shares are approximate.", "A shell's centre is the mean energy of the middle 80% of its filled states, over all its element's atoms, and its marks are the means around their 10% and 90% points. Its count includes its share of the bonds, so a formally empty shell has one too.", "Energies are from the Fermi level, and states are counted down to −17 eV. A shell may have gaps between its marks, so its centre is a mean and needn't be a level. Weight in a distant band can pull a mark far out, and the centre too.", "Densities of states are of both spins, and are converged to about 5%, except beside narrow peaks and in dips. Those at the Fermi level are averaged over about 0.1 eV, so beside a steep edge they take in its tail.", "These states are calculated without spin–orbit coupling, which would split In 5p and Sb 5p."], "caution": "Some of these results are doubtful; see the notes after them.", "structure": {"cell": {"a": 16.257, "b": 4.453, "c": 7.142, "beta": 105.62}, "sites": [["Mg", "4i", 0.0935, 0, 0.4584], ["Mg", "4i", 0.1816, 0, 0.9147], ["Mg", "4i", 0.3585, 0, 0.8051], ["Mg", "4i", 0.4549, 0, 0.2753], ["In", "4i", 0.2763, 0, 0.3505], ["Sb", "2a", 0, 0, 0]], "relaxed_in": "r²SCAN", "starting_structure": "a calculated one from the Alexandria database"}, "values": {"filled_shells": {"In 5s": {"electrons_per_atom": 1.6, "centre_eV": -5.55, "lower_mark_eV": -8.0, "upper_mark_eV": -1.5}, "In 5p": {"electrons_per_atom": 3.3, "centre_eV": -2.76, "lower_mark_eV": -5.8, "upper_mark_eV": -0.6}, "Sb 5s": {"electrons_per_atom": 1.9, "centre_eV": -9.82, "lower_mark_eV": -10.6, "upper_mark_eV": -4.7}, "Sb 5p": {"electrons_per_atom": 4.6, "centre_eV": -3.45, "lower_mark_eV": -5.3, "upper_mark_eV": -1.3}}, "states_at_the_fermi_level_per_eV_per_atom": 0.4, "mean_states_per_eV_per_atom_in_ranges_from_the_fermi_level": {"−1.5 to 0 eV": 0.36, "−0.3 to 0 eV": 0.4, "0 to 0.3 eV": 0.4, "0 to 1.5 eV": 0.4}, "shares_at_the_fermi_level_percent": {"In 5p": 22, "Sb 5p": 8, "In 5s": 5, "Sb 5s": 1, "the rest": 65}, "states_at_the_fermi_level_per_eV_per_atom_of_its_element": {"In 5s": 0.1, "In 5p": 0.48, "Sb 5s": 0.037, "Sb 5p": 0.37}}, "ground_state": {"method": "r²SCAN", "program": "our DFT code", "energy_above_hull_meV_per_atom": 92, "magnetic_order": "none"}, "notes_on_the_results": {"notes": ["Within 1.5 eV of the Fermi level the density of states, per eV and atom and averaged over about 0.1 eV, is highest (0.45) at +1.40 eV. Within 1.5 eV of the Fermi level it is lowest (0.30) at −1.25 eV.", "The rest of the states lies in shells that aren't named, such as most elements' outer s, or in no orbital, as between the atoms. At the Fermi level it is so large that the named shells are a poor description. Most metals' empty p shells aren't projected on, so their neighbours' counts and shares take in part of that weight."]}, "run_times": {"this_property": ["Our DFT code, r²SCAN single point with density of states (11 atoms, 320 k-points, 2,250-point k-mesh for the density of states): 59 s on 16 vCPUs (AMD EPYC)."]}}